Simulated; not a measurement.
{"formula": "Si", "space_group": "Fd-3m", "property": "point defect", "of": {"defect": "Ag on Si's site"}, "method": {"name": "r²SCAN supercell at one k-point, searched from several starting structures in PBEsol, corrected for its size, and set against HSE06's band edges, with the energies of the states that are stable or nearly so from a larger supercell of 128 atoms", "program": "VASP 6.6.1, with our DFT code for the band edges and the permittivity, and pydefect 0.10.1 for the correction", "known_error": "Twenty-nine levels of Ti to Cu, nearly all in tetrahedral semiconductors, were 0.2 eV from measured ones on average, but both in gaps of over 3.5 eV were 0.8 too high; formation energies were 0.5 eV off for Schottky and Frenkel pairs, nearly all in halides, and a like calculation of neutral oxygen vacancies was 0.8 eV off; those tests had no larger supercell and no 4d or 5d guest."}, "notes": ["Each charge's spin was chosen at a k-point that splits degenerate levels, and in PBEsol unless another came close there, so a higher one may be the true one. Only the nearest neighbours are listed, so longer bonds may be left out."], "caution": "Some of these results are doubtful; see the notes after them.", "values": {"host_band_gap_eV": 1.15, "stable_charges": [1, 0, -1], "transition_levels": [{"charges": "+1/0", "above_valence_band_eV": 0.47, "below_conduction_band_eV": 0.68}, {"charges": "0/-1", "above_valence_band_eV": 0.82, "below_conduction_band_eV": 0.33}], "formation_energy_with_fermi_level_at_valence_band_top_eV": {"+1": 2.26, "0": 2.73, "-1": 3.54, "-2": 4.82, "-3": 6.81}, "formation_energy_with_fermi_level_in_mid_gap_eV": 2.73, "growth_for_these_energies": {"favours_the_defect": "most", "chemical_potentials_from_elements_at_0_K_eV": {"Ag": 0.0, "Si": 0.0}, "in_equilibrium_with": ["elemental Ag"]}, "unpaired_electrons": {"+1": 0, "0": 1, "-1": null}, "capture_of_a_carrier": {"charge_before": 1, "captures": "electron", "zero_phonon_line_eV": 0.68, "relaxation_energy_eV": 0.12, "mean_phonon_energy_meV": 36, "huang_rhys_factor": 3.4, "classical_barrier_to_nonradiative_capture_eV": 0.65, "emission_peak_if_radiative_eV": 0.56, "emission_width_at_300_K_eV": 0.2}}, "measured": ["Measured on Si (Fd-3m): defect level above the valence band 0.34 eV (for Ag, donor, Ag(D) centre).", "Measured on Si (Fd-3m): defect level above the valence band 0.34 eV (for Ag, 300 K, acceptor).", "Measured on Si (Fd-3m): defect level above the valence band 0.34 eV (for Ag, donor).", "Measured on Si (Fd-3m): defect level below the conduction band 0.79 eV (for Ag, donor).", "Measured on Si (Fd-3m): defect level below the conduction band 0.55 eV (for Ag, acceptor, substitutional, DLTS).", "Measured on Si (Fd-3m): defect level below the conduction band 0.54 eV (for Ag, acceptor, substitutional)."], "structure": {"origin_choice": 2, "cell": {"a": 5.444}, "sites": [["Si", "8a", 0.125, 0.125, 0.125]], "relaxed_in": "r²SCAN", "starting_structure": "a measured one from the Crystallography Open Database"}, "ground_state": {"method": "r²SCAN", "program": "our DFT code", "energy_above_hull_meV_per_atom": 0, "magnetic_order": "none"}, "notes_on_the_results": {"notes": ["Charges from +1 to −3 were calculated, in a supercell of 54 atoms whose images lie 11.5 Å apart. There, at one mean-value k-point, away from Γ, VASP relaxed 17 defect structures with PBEsol, and then, with r²SCAN, the best at each charge that the defect held. A relaxation stops, often at its first step in the second functional, once it is predicted to gain under 4 meV more in the first or 8 meV in the second, and that gain is counted. One that runs out of steps may have up to 50 meV left. The size correction (after Kumagai and Oba) uses a static permittivity of 11.7.", "Aligned by the mean electrostatic potential, HSE06's valence-band top lies 0.27 eV below r²SCAN's, and its conduction-band bottom 0.09 eV above r²SCAN's, whose gap is 0.79 eV with the supercell's settings. Unless it is said below, a deep level stays put while those edges move, so its depth changes by that edge's shift.", "With r²SCAN, VASP also relaxed the states that are stable or nearly so in a larger supercell, of 128 atoms whose images lie 15.4 Å apart, and corrected them likewise. That changed their energies by +0.20 eV at +1, +0.20 eV at 0, +0.18 eV at −1 and +0.02 eV at −2. The results include those changes, while the structures, the relaxation that follows a capture and any other state's energy are the first cell's. Counting from the valence-band top, the first cell alone gave (+1/0) at 0.46 eV; (0/−1) at 0.84 eV. A still larger cell might move the formation energy by up to as much again, either way.", "At a charge of −1, it has 4 Si at 2.38 to 2.42 Å, where Si had 4 Si at 2.36 Å. At a charge of 0, with one unpaired electron and 50% of the atoms' spin on one Ag and two Si, it has 4 Si at 2.38 to 2.46 Å, where Si had 4 Si at 2.36 Å. At a charge of +1, it has 4 Si at 2.39 to 2.53 Å, where Si had 4 Si at 2.36 Å.", "At a charge of +1 the defect can capture an electron from the conduction-band bottom, which frees 0.68 eV. The atoms then move, by 1.6 amu^½ Å in mass-weighted distance, and give 0.12 eV to phonons, so the emission peaks at 0.56 eV. By the forces that set off that motion, the phonons' mean energy is 36 meV, and so the Huang–Rhys factor is 3.4. That makes the band 0.15 eV wide at half its height in the cold, and 0.20 eV at 300 K. The two states' parabolas cross 0.65 eV up, which is the classical barrier to capture without light. Any error in HSE06's gap passes into these energies. Stiff modes rule the phonons' mean energy, so the Huang–Rhys factor is a lower bound. This isn't the light of a transition within Ag's own d or f shells, which wasn't calculated. In our tests in GaN, this method's emission peaks were 0.15 to 0.9 eV too low.", "Where Ag has a partly filled d or f shell, its levels are less sure, since r²SCAN misplaces such a shell. The spin isn't settled, since in the first supercell, with two unpaired electrons the charge of −1 lies only about 0.12 eV higher than with none.", "The functionals r²SCAN and HSE06 agree that this defect can turn positive (a donor level) or negative (an acceptor level), and that it is stable at a charge of +1, 0 and −1. A level counts here however deep it is, and needn't dope the crystal. Of the levels that can be compared, (0/−1) differs most: r²SCAN and HSE06 put it 71% and 70% of the way up their gaps, and differ by 1% of the gap. These results aren't independent: the hybrid starts from r²SCAN's structures and spins and tries no other charge, and r²SCAN takes HSE06's band edges. The defect wasn't calculated in DD-RSH-CAM.", "Across a series of dopants on Si's site in this crystal, r²SCAN, HSE06 and DD-RSH-CAM agree on the trend of the levels that all three give as values. Among 11 dopants, 61 pairs of those levels have the same charges and lie at least 5% of the gap apart in some functional, and all three put 61 of these pairs in the same order. That leaves out any level that one of them doesn't settle, on which they may agree less. On whether a dopant can turn positive, negative, both or neither anywhere in the gap, they agree for 14 of the 19 whose stable charges all three give.", "The remaining notes are on the crystal's structure and ground state.", "At its size, the gap in r²SCAN is typically 20 to 40% too narrow, by our tests, and can be under half the real one."]}, "run_times": {"this_property": ["Our DFT code, r²SCAN single point (2 atoms, 6×6×6 k-mesh): 5 s on 4 vCPUs (Intel Xeon).", "Our DFT code, HSE06 single point with band energies (2 atoms, 7×7×7 k-mesh, bands at 3 k-points): 4 s on 16 vCPUs (Intel Xeon).", "Our DFT code, r²SCAN single point with band energies (2 atoms, 432 k-points, bands at 4 k-points): 5 s on 4 vCPUs (Intel Xeon).", "Our DFT code, r²SCAN DFPT Γ-point phonons, permittivity and Born charges with their ground state (2 atoms, 7×7×7 k-mesh, 12×12×12 k-mesh for the density and further k-points of its own for the field's response): 14 s on 4 vCPUs (Intel Xeon).", "pydefect, finite-size charge corrections, 24 runs: 2 to 3 s each on 4 vCPUs (AMD EPYC), summing to 50 s.", "Its runs, timed or not, include those on the perfect crystal, and any on an element, but not those behind its hull of competing phases."]}}